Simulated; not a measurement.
{"formula": "Ba3Si6O12N2", "space_group": "P-3", "property": "thermal expansion", "method": {"name": "the quasi-harmonic approximation to first order (Grüneisen's relation), by finite displacements in r²SCAN", "program": "The DFT code for the forces and stresses, with our own scripts for the phonons and their sums", "known_error": "In our test of r²SCAN on 31 insulators without moments, mostly simple and all bonded in three dimensions, the mean coefficient near 300 K was typically 9% from the measured one, and nine in ten were within 20%, while the seven whose axes were compared, all uniaxial, were typically 1 × 10⁻⁶/K off along an axis and 4 at worst, which a crystal that expands more may exceed."}, "notes": ["The phonons are frozen waves at 2 special wavevectors, in supercells of up to 46 atoms, with the crystal pulled and pushed by up to 0.8%.", "The modes and the stiffness are kept as at 0 K, so above 300 K a real crystal's coefficient usually rises further than these do.", "The full quasi-harmonic approximation, which lets the crystal soften as it swells and here, as a simplification, takes each frequency as a straight line in the strain, tends to overshoot in insulators.", "The listed modes are at the volume of 0 K, and their Grüneisen parameters are for pressure from all sides. A single mode's is less sure than a group's, above all at a low frequency.", "Left out are defects, melting and other changes of phase, and any anharmonicity beyond the modes' shift with strain.", "A mean coefficient is over the directions, and at one temperature unless a range is named. The bulk moduli are Reuss's bound. Those at 0 and 300 K are the static lattice's at those temperatures' volumes, so they have only the softening that comes from swelling. The modes are grouped by frequency, and their Grüneisen parameters are weighted by heat capacity. Those, the thermal pressures and any compliances are at the volume of 0 K with zero-point motion, and the mean coefficient is the thermal pressure over three times the modulus there.", "The remaining notes are on the crystal's structure and ground state.", "The gap in r²SCAN is typically 20 to 30% too narrow, by our tests."], "caution": "Some of these results are doubtful; see the notes after them.", "values": {"mean_linear_expansion_at_300_K_1e-6_per_K": 9.1, "expansion_by_axis_at_300_K_1e-6_per_K": {"a": 6.4, "b": 6.4, "c": 14.6}, "thermal_pressure_by_axis_at_300_K_MPa_per_K": {"a": 1.9, "b": 1.9, "c": 2.1}, "compliances_at_0_K_per_TPa": {"S11 + S12": 4.7, "S13": -1.27, "S33": 9.31}, "mean_linear_expansion_by_temperature_1e-6_per_K": {"100 K": 6.1, "200 K": 8.2, "300 K": 9.1, "400 K": 9.7, "500 K": 10.1, "700 K": 10.5, "1000 K": 10.8, "1300 K": null}, "mean_linear_expansion_from_300_to_1000_K_1e-6_per_K": 10.3, "fully_quasi_harmonic_expansion_at_300_K_1e-6_per_K": 9.6, "mean_gruneisen_parameter_at_300_K": 1.03, "mean_frequency_by_third_of_the_modes_cm-1": {"lowest": 144, "middle": 391, "highest": 902}, "gruneisen_parameter_by_third_of_the_modes": {"lowest": 1.7, "middle": 0.4, "highest": 0.4}, "part_of_mean_expansion_by_third_of_the_modes_1e-6_per_K": {"lowest": 7.2, "middle": 1.4, "highest": 0.5}, "thermal_pressure_at_300_K_MPa_per_K": 2.0, "zero_point_swelling_percent_of_volume": 0.67, "volume_at_300_K_Å3_per_atom": 13.99, "density_at_300_K_g_per_cm3": 4.13, "static_bulk_modulus_GPa": 76, "bulk_modulus_at_0_K_GPa": 73, "bulk_modulus_at_300_K_GPa": 72, "heat_capacity_at_constant_pressure_at_300_K_J_per_K_mol_atoms": 16.5, "specific_heat_at_300_K_J_per_g_K": 0.475, "calculated_wavevectors": [{"at": "M", "percent_of_zone": 50.0, "modes_as_cm-1_and_gruneisen_parameter": [[57, 1.7], [60, 1.7], [67, 2.2], [69, 3.7], [69, 2.7], [87, 2.6], [93, 2.5], [97, 1.1], [105, 2.1], [112, 1.9], [129, 1.9], [145, 1.9], [146, 0.7], [164, 1.7], [172, 1.85], [182, 1.49], [188, 1.01], [213, 0.64], [218, 0.42], [229, 0.52], [229, 1.12], [246, 0.69], [250, 1.0], [258, 1.01], [271, 0.47], [282, 0.54], [293, 0.6], [293, 0.89], [301, 0.53], [309, 0.31], [309, 0.7], [319, 0.62], [335, 0.08], [380, 0.25], [381, 0.21], [396, 0.42], [423, 0.3], [433, 0.32], [440, 0.36], [459, 0.13], [466, 0.14], [500, 0.29], [516, 0.17], [521, 0.48], [529, 0.23], [588, 0.4], [591, 0.42], [644, 0.55], [659, 0.39], [715, 0.5], [716, 0.4], [745, 0.43], [765, 0.47], [899, 0.5], [922, 0.5], [936, 0.4], [954, 0.25], [955, 0.32], [969, 0.38], [987, 0.44], [999, 0.35], [1009, 0.35], [1017, 0.46], [1025, 0.44], [1026, 0.42], [1033, 0.35], [1042, 0.35], [1065, 0.21], [1067, 0.26]]}, {"at": "L", "percent_of_zone": 50.0, "modes_as_cm-1_and_gruneisen_parameter": [[59, 1.9], [61, 3.5], [66, 4.3], [71, 2.4], [76, 1.9], [80, 1.4], [99, 1.4], [105, 1.9], [109, 1.9], [113, 2.2], [124, 2.2], [127, 2.5], [142, 0.6], [167, 1.6], [171, 1.32], [185, 1.34], [196, 0.69], [205, 1.19], [213, 1.29], [218, 0.63], [231, 0.86], [235, 0.89], [252, 0.76], [260, 0.63], [263, 0.6], [284, 0.56], [285, 0.82], [288, 0.66], [298, 0.34], [306, 0.67], [321, 0.32], [323, 0.66], [344, 0.2], [378, 0.16], [390, 0.35], [396, 0.42], [415, 0.2], [436, 0.32], [439, 0.3], [460, 0.14], [463, 0.14], [498, 0.32], [515, 0.31], [522, 0.36], [528, 0.26], [583, 0.42], [587, 0.41], [643, 0.55], [652, 0.38], [715, 0.4], [717, 0.51], [746, 0.44], [771, 0.5], [899, 0.5], [920, 0.51], [936, 0.4], [953, 0.28], [961, 0.27], [964, 0.47], [975, 0.35], [993, 0.32], [1006, 0.3], [1009, 0.47], [1010, 0.42], [1032, 0.38], [1056, 0.17], [1057, 0.44], [1058, 0.27], [1074, 0.38]]}]}, "structure": {"cell": {"a": 7.521, "c": 6.487}, "sites": [["Ba", "1a", 0, 0, 0], ["Ba", "2d", "1/3", "2/3", 0.102], ["Si", "6g", 0.1713, 0.4068, 0.6103], ["O", "6g", 0.0154, 0.3178, 0.4101], ["O", "6g", 0.0615, 0.3607, 0.8283], ["N", "2d", "1/3", "2/3", 0.5647]], "relaxed_in": "r²SCAN", "starting_structure": "a calculated one from the Materials Project"}, "ground_state": {"method": "r²SCAN", "program": "dft", "energy_above_hull_meV_per_atom": 0, "magnetic_order": "none"}, "notes_on_the_results": {"notes": ["As a check, a set that samples the zone more coarsely (one special wavevector, in a supercell of 46 atoms) gives a mean coefficient of 9.7 × 10⁻⁶/K and a mean Grüneisen parameter of 1.09, both at 300 K. Along an axis the two sets' coefficients differ by up to 0.7 × 10⁻⁶/K. Both sets were chosen by the learned potentials PET-OMAD and PET-MAD, which give 10.0 and 9.9 × 10⁻⁶/K for the mean coefficient at 300 K, on structures that the potentials relaxed and DFT didn't.", "By 1300 K its length along an axis has changed by over 1.7%, beyond which this first-order theory isn't trusted. At face value, and if the crystal stays solid, its mean coefficient is 10.9 × 10⁻⁶/K at 1300 K, which isn't counted as a result.", "In the coarser set of wavevectors, the Grüneisen parameters of the groups of modes differ by up to 0.09, and their mean frequencies by up to 7%.", "No mode at these wavevectors has a negative Grüneisen parameter.", "In DFT the crystal has no imaginary mode at the wavevectors that were calculated for these numbers, near the volume that zero-point motion gives it. It is stable throughout the zone in the learned potentials PET-OMAD, PET-MAD and PET-OMat, on structures that the potentials relaxed and DFT didn't.", "A separate calculation of its harmonic spectrum, by frozen waves, found no imaginary mode at its own wavevectors."]}, "run_times": {"this_property": ["The learned potential PET-OMAD, relaxation, and quasi-harmonic phonons in supercells (23-atom unit cell): 4.6 min on 4 vCPUs (AMD EPYC).", "The learned potential PET-MAD, relaxation, and quasi-harmonic phonons in supercells (23-atom unit cell): 6.4 min on 4 vCPUs (AMD EPYC).", "The learned potential PET-OMat, relaxation, and quasi-harmonic phonons in supercells (23-atom unit cell): 4.7 min on 4 vCPUs (AMD EPYC).", "r²SCAN single point, 32 runs (23 atoms, 80 k-points): 9 to 19 s each on 4 vCPUs (AMD EPYC), summing to 6.9 min.", "r²SCAN single point, 336 runs (46 atoms, 18 k-points): 9 to 23 s each on 16 vCPUs (AMD EPYC), summing to 86 min.", "Together these used 25 vCPU-hours."]}}